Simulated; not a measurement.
{"formula": "GdRuGa3", "space_group": "Pm-3m", "property": "Mössbauer parameters", "of": {"nucleus": "155Gd"}, "method": {"name": "r²SCAN", "program": "dft", "known_error": "In our tests its isomer shifts missed 17 measured ones by 0.02 mm/s on average, of a range of 0.7."}, "notes": ["The parameters are for atoms at rest. Velocities are for the γ ray of 86.5 keV. The coupling is eQVzz, for the ground level's tabulated quadrupole moment Q of +1270 mb (Stone, IAEA, INDC(NDS)-0833, 2021).", "The isomer shift is against a source in SmPd₃, from the density at the nucleus by a straight line that is fitted to the measured shifts of 17 sites. Thirteen of those sites are in closely related silicides, and none is in an oxide. In our tests on three metals, Vzz was 0.4 to 1.6 times the measured one.", "Spin–orbit coupling is left out, which can move the gradients at and beside Gd. In our tests it moved some heavy elements' by next to nothing, and Bi's in Bi₂Se₃ by over half.", "The gradients are those of the magnetic state, whose order, uneven filling of the orbitals or slight distortion can give a site a gradient or an asymmetry that the structure's symmetry forbids.", "The remaining notes are on the crystal's structure and ground state.", "A non-collinear magnetic order, of which none was calculated, may be lower.", "r²SCAN can choose the wrong magnetic order in a metal."], "caution": "The crystal's structure or ground state is in some doubt; see the notes after the results.", "values": {"sites": {"Gd": {"isomer_shift_mm_per_s": 0.54, "quadrupole_coupling_mm_per_s": 7.53, "Vzz_1e21_V_per_m2": 17.1, "asymmetry": 0, "Vzz_axis": "along ⟨100⟩ (towards a neighbouring Ga)"}}}, "structure": {"cell": {"a": 6.415}, "sites": [["Gd", "3c", 0, 0.5, 0.5], ["Ru", "3d", 0.5, 0, 0], ["Ga", "1b", 0.5, 0.5, 0.5], ["Ga", "8g", 0.2076, 0.2076, 0.2076]], "relaxed_in": "r²SCAN", "starting_structure": "a calculated one from the Materials Project"}, "ground_state": {"method": "r²SCAN", "program": "dft", "energy_above_hull_meV_per_atom": 17, "magnetic_order": "ferrimagnetic", "kind_of_order_is_decided_in_this_method": false}, "notes_on_the_results": {"notes": ["No hyperfine field is given, since in our tests at Eu and Gd its contact part was 3 to 8 times the whole measured field.", "The remaining notes are on the crystal's structure and ground state.", "The magnetic order is undecided, since the lowest states are too close to rank with confidence."]}, "run_times": {"this_property": ["r²SCAN single point with electric field gradients, 2 runs (15 atoms, spin-polarised): 77 s (320 k-points) and 85 s (686 k-points) on 16 vCPUs (AMD EPYC)."]}}